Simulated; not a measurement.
{"material": "amorphous HfO₂", "defect": "Ga in place of Hf", "method": "These results are calculated by density functional theory, in the hybrid HSE06 unless a key names another functional. The film is modelled by 6 periodic cells, with no surface, which were chosen from 12 for a low energy and a wide gap. First the learned potential PET-MAD-S 1.6 quenched them from the melt at about 70 K/ps, with springs to keep hot anions from pairing. r²SCAN then aged each by keeping whichever of over 100 local disturbances lowered it, and r²SCAN+rVV10 relaxed it to zero stress. Plain r²SCAN then relaxed its atoms once more. Each site is a random Hf atom of a cell. The film only relaxes about the defect, and isn't melted or annealed with it, so an impurity that was there during growth may be bonded otherwise. Our plane-wave PAW DFT code relaxed each charge at fixed volume and spin, first in r²SCAN (500 eV) from distorted starts and from the neighbouring charges' structures, and then in HSE06 (450 eV) from the best of those, at Γ. Spin–orbit coupling and zero-point motion are left out. Charged cells have Kumagai and Oba's correction, and vertical levels that of Gake et al., both in our own code, with the film's dielectric constants from perturbation theory in r²SCAN, at Γ in one to three of its cells.", "known_error": "In our tests, mostly on vacancies, H and main-group guests in oxides and nitrides, a site's thermodynamic level in HSE06 moved by 0.05 eV in VASP at the same structures (root mean square), by 0.2 in a cell four times as large, and by 0.2 with 60% more starts, which moved a mean of six sites by 0.1. Most hardly moved, and a few by 1 eV or more. Those starts moved HSE06's vertical levels by 0.4 eV, and formation energies in both HSE06 and r²SCAN by 0.2, apart from two sites in Si₃N₄. Where we compared them, HSE06's gaps of such cells lay from about 1.5 eV under measured ones (SiO₂ and AlN) to about 1 over (Nb₂O₅), so whether a level near an edge is in a real film's gap isn't settled.", "check_against_measurements": "In HSE06, eleven vertical levels in amorphous oxides were 0.9 eV from measured absorption, photoemission and detrapping energies (root mean square), which misses our bar of 0.6, though an absorption also has the attraction that these leave out. The error in a change was 1.2 eV, against 2.1 for predicting none. HSE06's thermodynamic levels in two silicate glasses failed against redox potentials in melts: under 80% of pairs were in order, and changes were worse than predicting none. A melt compensates each charge and these cells don't, and the errors follow the defect's charge, by about 1 eV for each unit.", "definitions": "A level is the Fermi level at which two relaxed charges are equal in energy, whatever barrier lies between them. A vertical level keeps the atoms of its first charge, and has no attraction between electron and hole. Each method's edges are its own highest filled and lowest empty levels of the same cell with nothing added. They can be tail states, and they and the film's own traps can lie on the miscoordinated atoms that a fast quench leaves. U is the level at which a charge gains an electron less that at which it loses one. It is given only at sites where every carrier is on or beside the defect, and the spin on the Ga changes in both steps with no bond between anions made or broken, so its mean needn't be the difference of the mean levels. A carrier counts as spread if under about half of it lies in a sphere of 15 atoms' volume. So small a cell can't hold a shallow, hydrogen-like state. A state with no unpaired electron is spin-restricted. Each method has its own state of each charge, which is the lowest that it found, except that one with a spread carrier has to be 0.7 eV lower to count, and one with a carrier trapped elsewhere 0.5 eV. Charges that weren't tried can be lower, as the film itself can trap further carriers. A bond is any contact within 0.45 Å of the covalent radii's sum that no third atom bridges at over 80°. Formation energies have the Fermi level at the method's own valence edge, and exchange atoms with α-Ga and hcp Hf. They leave out what the glass itself gained, where undoing the defect shows a gain. If the Ga held all the change, its formal valence would be the charge plus 4. An atom's spin or share is that in its Voronoi cell.", "charges_tried": ["0", "−1", "−2", "−3"], "site": "1 of 6", "place_angstrom": [9.91, 8.02, 3.05], "bonds_of_the_Hf_that_was_there_in_r2scan": "O at 1.99, O at 2.08, O at 2.12, O at 2.12, O at 2.24, O at 2.27, O at 2.40, O at 2.75 Å", "the_host_cells_atoms_by_number_of_bonds_in_r2scan": {"Hf": {"6": 14, "7": 14, "8": 8}, "O": {"2": 1, "3": 41, "4": 29, "5": 1}}, "structure_before_relaxing_made_from_the_r2scan_host": {"lattice_angstrom": [[10.566, 0.143, -0.157], [0.142, 10.863, -0.103], [-0.16, -0.101, 11.085]], "positions_angstrom": {"Hf1": [2.83, 9.88, 4.2], "Hf2": [1.1, 7.46, 5.82], "Hf3": [1.39, 3.92, 6.67], "Hf4": [3.85, 0.9, 6.82], "Hf5": [7.63, 8.93, 0.02], "Hf6": [0.51, 0.97, 2.54], "Hf7": [5.43, 5.91, 0.82], "Hf8": [6.88, 2.79, 9.57], "Hf9": [0.2, 3.37, 9.79], "Hf10": [7.76, 5.95, 9.0], "Hf11": [4.7, 8.28, 9.58], "Hf12": [6.27, 1.46, 5.02], "Hf13": [2.4, 4.17, 1.29], "Hf14": [4.3, 10.54, 1.34], "Hf15": [9.15, 10.54, 5.29], "Hf16": [3.37, 2.3, 9.87], "Hf17": [4.66, 7.24, 6.59], "Hf18": [7.89, 0.35, 2.36], "Hf19": [9.37, 0.56, 10.02], "Hf20": [6.86, 10.21, 8.13], "Hf21": [10.09, 8.23, 8.78], "Hf22": [8.76, 3.55, 6.16], "Hf23": [6.33, 8.5, 3.11], "Hf24": [0.06, 4.59, 3.46], "Hf25": [2.98, 2.38, 4.25], "Hf26": [1.3, 10.69, 7.79], "Hf27": [5.25, 2.62, 1.64], "Hf28": [8.43, 3.65, 1.19], "Hf29": [0.07, 6.25, 0.44], "Hf30": [7.87, 7.48, 5.91], "Hf31": [2.57, 5.91, 9.0], "Hf32": [5.49, 4.24, 6.86], "Hf33": [1.37, 9.25, 11.39], "Hf34": [6.95, 5.21, 3.91], "Hf35": [3.57, 5.76, 3.68], "O36": [3.37, 9.23, 10.92], "O37": [9.57, 8.49, 5.09], "O38": [4.22, 0.54, 4.81], "O39": [8.63, 4.25, 3.15], "O40": [2.27, 2.12, 6.36], "O41": [9.65, 5.28, 9.69], "O42": [1.65, 5.54, 2.61], "O43": [7.63, 1.1, 8.89], "O44": [7.4, 4.0, 7.93], "O45": [3.64, 5.94, 1.58], "O46": [0.39, 12.24, 8.94], "O47": [6.81, 3.52, 5.24], "O48": [5.11, 5.43, 5.17], "O49": [10.19, 3.73, 7.6], "O50": [8.99, 2.66, 10.37], "O51": [10.46, 3.65, 5.08], "O52": [4.62, 2.68, 5.79], "O53": [3.1, 7.26, 5.18], "O54": [4.35, 1.15, 11.2], "O55": [5.33, 8.9, 7.7], "O56": [0.48, 11.11, 0.58], "O57": [2.15, -0.59, 2.12], "O58": [1.9, 2.61, -0.04], "O59": [2.14, 3.74, 8.69], "O60": [1.23, 8.68, 4.12], "O61": [7.28, 10.46, 4.15], "O62": [7.04, 4.73, 10.56], "O63": [3.84, 1.41, 2.5], "O64": [6.16, 7.8, 1.01], "O65": [2.97, 0.69, 8.67], "O66": [1.38, 2.88, 2.81], "O67": [6.01, 9.84, 10.01], "O68": [10.43, 4.32, 0.96], "O69": [8.49, 10.78, 0.35], "O70": [8.93, 7.05, 7.67], "O71": [0.64, 8.7, 7.35], "O72": [0.51, 8.13, 1.46], "O73": [8.61, 9.6, 9.19], "O74": [5.5, 6.5, 3.01], "O75": [8.98, 7.48, 10.52], "O76": [10.68, 6.4, 4.44], "O77": [6.57, 1.85, 3.04], "O78": [4.28, 3.85, 0.23], "O79": [2.4, 4.37, 4.91], "O80": [1.57, 5.08, 10.73], "O81": [3.95, 5.31, 7.51], "O82": [3.97, 3.81, 2.96], "O83": [7.83, 7.12, 3.82], "O84": [8.25, 5.44, 5.61], "O85": [5.99, 8.08, 5.23], "O86": [9.84, 10.76, 3.3], "O87": [0.06, 11.17, 6.43], "O88": [6.11, -0.6, 1.78], "O89": [9.62, 6.34, 2.04], "O90": [6.39, 6.3, 7.3], "O91": [4.21, 6.37, 10.19], "O92": [3.28, 7.69, 8.19], "O93": [6.61, 7.43, 9.67], "O94": [6.91, 2.36, 0.45], "O95": [5.85, 0.65, 6.95], "O96": [9.22, 1.97, 2.02], "O97": [1.09, 7.4, 10.07], "O98": [8.2, 1.56, 5.74], "O99": [6.47, 4.42, 1.95], "O100": [8.0, 9.49, 6.66], "O101": [0.52, 9.84, 9.56], "O102": [8.29, 8.94, 2.13], "O103": [1.32, 5.94, 7.26], "O104": [1.69, 0.76, 4.18], "O105": [2.78, 10.13, 6.31], "O106": [4.37, 9.18, 3.05], "O107": [5.03, 2.86, 8.65], "Ga108": [9.91, 8.02, 3.05]}}, "gap_in_hse06_ev": 5.63, "gap_in_r2scan_ev": 4.49, "levels": [{"charges": "0/−1", "above_valence_edge_in_hse06_ev": 1.22, "below_conduction_edge_in_hse06_ev": 4.41, "above_valence_edge_in_r2scan_ev": 0.57, "notes_on_hse06": ["Here the spin changes on the atoms beside the Ga, and hardly on the Ga itself."]}, {"charges": "−1/−2", "above_valence_edge_in_hse06_ev": 5.37, "below_conduction_edge_in_hse06_ev": 0.27, "above_valence_edge_in_r2scan_ev": 4.52}, {"charges": "−2/−3", "above_valence_edge_in_hse06_ev": 3.44, "below_conduction_edge_in_hse06_ev": 2.2, "above_valence_edge_in_r2scan_ev": 2.67}, {"charges": "−1/−3", "above_valence_edge_in_hse06_ev": 4.4, "below_conduction_edge_in_hse06_ev": 1.23, "above_valence_edge_in_r2scan_ev": 3.59}], "vertical_levels": [{"from_charge": "0", "to_charge": "−1", "above_valence_edge_in_hse06_ev": 2.69, "below_conduction_edge_in_hse06_ev": 2.95}, {"from_charge": "−2", "to_charge": "−1", "above_valence_edge_in_hse06_ev": 2.41, "below_conduction_edge_in_hse06_ev": 3.23}, {"from_charge": "−2", "to_charge": "−3", "above_valence_edge_in_hse06_ev": 4.97, "below_conduction_edge_in_hse06_ev": 0.66}, {"from_charge": "−3", "to_charge": "−2", "above_valence_edge_in_hse06_ev": 2.04, "below_conduction_edge_in_hse06_ev": 3.59}], "u_by_charge_in_hse06_ev": {"−2": -1.93}, "states_in_hse06": [{"charge": "0", "unpaired_electrons": 1, "carriers": "on or beside the defect", "lowest_of_the_charges_tried_at_fermi_levels": "below 1.22 eV", "formation_energy_in_r2scan_ev": 7.38, "bonds_of_the_added_Ga": "O at 1.95, O at 1.97, O at 1.97, O at 2.02, O at 2.03, O at 2.12 Å", "atoms_with_most_spin": [{"atom": "O89", "spin": 0.81, "from_the_added_atom_angstrom": 2.0, "bonds": "Ga at 1.97, Hf at 2.22, Hf at 2.33 Å"}], "unpaired_electrons_tried_in_either_method": [1], "starts": {"HSE06": 3, "r²SCAN": 9}, "largest_force_ev_per_angstrom": 0.023, "relaxed_positions_of_atoms_that_moved_over_0.15_angstrom": {"Hf3": [1.31, 4.1, 6.59], "O37": [9.61, 8.38, 4.92], "O51": [10.43, 3.42, 5.04], "O68": [10.23, 4.57, 1.09], "O76": [10.93, 5.89, 5.04], "O83": [7.72, 7.0, 3.79], "O89": [9.92, 6.66, 2.57], "O103": [1.35, 6.06, 7.45], "Ga108": [10.08, 8.58, 2.96]}}, {"charge": "−1", "unpaired_electrons": 0, "lowest_of_the_charges_tried_at_fermi_levels": "above 1.22 eV and below 4.40 eV", "formation_energy_in_r2scan_ev": 7.95, "correction_included_in_hse06_ev": 0.29, "bonds_of_the_added_Ga": "O at 1.86, O at 1.96, O at 1.96, O at 2.01, O at 2.12 Å", "unpaired_electrons_tried_in_either_method": [0], "starts": {"HSE06": 2, "r²SCAN": 9}, "largest_force_ev_per_angstrom": 0.014, "relaxed_positions_of_atoms_that_moved_over_0.15_angstrom": {"Hf3": [1.31, 4.1, 6.57], "Hf29": [0.05, 6.35, 0.57], "O37": [9.6, 8.36, 4.9], "O51": [10.43, 3.47, 5.02], "O68": [10.29, 4.49, 1.06], "O72": [0.48, 8.27, 1.42], "O76": [10.94, 5.92, 5.0], "O79": [2.55, 4.33, 4.95], "O83": [7.66, 7.02, 3.86], "O89": [9.88, 6.56, 2.38], "O103": [1.35, 6.05, 7.44], "Ga108": [10.01, 8.34, 2.93]}}, {"charge": "−2", "unpaired_electrons": 1, "carriers": "on or beside the defect", "formation_energy_in_r2scan_ev": 12.46, "correction_included_in_hse06_ev": 0.71, "bonds_of_the_added_Ga": "O at 1.90, O at 2.00, O at 2.05, O at 2.30, Hf at 3.40 Å", "atoms_with_most_spin": [{"atom": "Ga108", "spin": 0.47}], "other_minima": [{"uncorrected_energy_over_this_in_hse06_ev": -0.15, "unpaired_electrons": 1, "carriers": "some trapped elsewhere in the film"}], "unpaired_electrons_tried_in_either_method": [1], "starts": {"HSE06": 2, "r²SCAN": 14}, "largest_force_ev_per_angstrom": 0.042, "relaxed_positions_of_atoms_that_moved_over_0.15_angstrom": {"Hf3": [1.33, 4.07, 6.61], "Hf4": [3.87, 1.04, 6.91], "Hf15": [9.21, 10.43, 5.19], "Hf24": [0.14, 4.44, 3.6], "Hf28": [8.45, 3.93, 1.13], "Hf29": [-0.15, 6.27, 0.44], "O37": [9.59, 8.31, 4.89], "O42": [1.68, 5.56, 2.83], "O51": [10.47, 3.34, 5.06], "O60": [1.38, 8.75, 4.31], "O62": [6.8, 4.71, 10.41], "O64": [6.0, 7.89, 0.99], "O68": [10.56, 4.48, 1.2], "O72": [0.37, 8.02, 1.4], "O73": [8.71, 9.68, 9.06], "O75": [8.97, 7.58, 10.32], "O76": [10.89, 5.84, 5.0], "O89": [8.58, 6.01, 1.08], "O103": [1.37, 6.02, 7.42], "Ga108": [9.45, 7.7, 2.94]}}, {"charge": "−3", "unpaired_electrons": 0, "carriers": "on or beside the defect", "lowest_of_the_charges_tried_at_fermi_levels": "above 4.40 eV", "formation_energy_in_r2scan_ev": 15.14, "correction_included_in_hse06_ev": 1.29, "bonds_of_the_added_Ga": "O at 1.99, O at 2.00, O at 2.12, Hf at 3.00, Hf at 3.13 Å", "unpaired_electrons_tried_in_either_method": [0, 2], "starts": {"HSE06": 2, "r²SCAN": 31}, "largest_force_ev_per_angstrom": 0.026, "relaxed_positions_of_atoms_that_moved_over_0.15_angstrom": {"Hf3": [1.31, 4.1, 6.58], "Hf4": [3.87, 1.08, 6.95], "Hf8": [6.73, 2.73, 9.52], "Hf10": [7.78, 5.92, 9.3], "Hf15": [9.23, 10.35, 5.18], "Hf24": [0.1, 4.49, 3.57], "Hf28": [8.42, 3.8, 1.15], "Hf29": [-0.11, 6.29, 0.5], "Hf30": [7.82, 7.34, 5.97], "O37": [9.57, 8.21, 4.95], "O39": [8.66, 4.43, 3.09], "O41": [9.77, 5.37, 9.57], "O42": [1.69, 5.53, 2.84], "O44": [7.39, 3.81, 7.85], "O51": [10.44, 3.36, 5.02], "O60": [1.33, 8.84, 4.38], "O62": [6.34, 4.68, 10.1], "O64": [6.01, 7.87, 1.02], "O68": [10.5, 4.51, 1.22], "O72": [0.73, 7.95, 1.34], "O73": [8.7, 9.68, 9.07], "O75": [9.07, 7.73, 10.51], "O76": [10.91, 5.82, 5.02], "O79": [2.55, 4.3, 4.95], "O83": [7.68, 7.01, 3.82], "O89": [8.37, 5.72, 0.42], "O98": [8.2, 1.41, 5.71], "O103": [1.34, 6.04, 7.41], "O105": [2.85, 10.25, 6.41], "O107": [4.89, 2.66, 8.56], "Ga108": [9.42, 7.47, 2.97]}}]}